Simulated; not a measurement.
{"material": "amorphous Sb₂₉Ge₂₁In₁₀Se₄₀", "family": "infrared chalcogenide glasses", "design": {"base": "Se", "second": "Ge", "second_percent": 21, "third": "In", "third_percent": 10, "fourth": "Sb", "fourth_percent": 29}, "nominal_atomic_percent": {"Ge": 21.0, "In": 10.0, "Sb": 29.0, "Se": 40.0}, "method": "One cell of this glass, which learned potentials quenched from the melt and DFT then relaxed. One cell's values scatter about the glass's. The melts were cooled under a load, which was chosen to bring six trial glasses near their measured densities. So fast a quench leaves more disorder than a real glass has, and the composition may really crystallise or unmix. VASP then calculated the cells in r²SCAN+rVV10 at one k-point, without spin. A cell counts as relaxed if no force is over 0.15 eV/Å. A learned potential proposes how the ions follow a strain or a field, and directions in which it slides are pinned. That can leave one cell's modulus a fifth too high. The moduli are Voigt's averages, an upper bound. Neighbours are counted within 0.4 Å of the sum of their covalent radii but not across four-membered rings, and their means are over the atoms. The mean bond length averages each kind of bond's median. The formation energy is from the elements' crystals and molecules, whose runs had their own cutoff and k-meshes, with no correction. The electrons' responses are plain r²SCAN's. The spectrum is of independent electrons on a finer mesh, with the empty bands raised by HSE06's shift. Tauc's line is fitted where α is 100,000 to 400,000 per cm. The index is at 1550 nm, from that spectrum alone. The index leaves out the defects' absorption, below the Tauc gap or under 0.25 eV in r²SCAN. A nearly gapless cell's index can be a fifth from the others'.", "check_against_measurements": {"summary": "Against measurements on chalcogenide films and glasses, this method's mean error, and its root-mean-square error in a change, were: density 3% low and 4% (32 cases, and 1 with no value); Young's modulus 14% low and 20% (32 cases); index 7% high and 11% (18 cases); dielectric constant κ 4% high and 24% (8 cases, and 2 with no value); Tauc gap 22% low and 29% (27 cases). Over amorphous materials of all sorts, they were 1% high and 2% for 50 bond lengths, and 1% high and 13% for 53 coordination numbers. Between like materials the Tauc gap did no better than predicting no change. There were too few cases to judge dielectric constant κ. No formation energy or thermal conductivity was compared.", "properties": {"density": {"bar": "met", "least_change_taken_as_resolved": "10%"}, "Young's modulus": {"bar": "missed, with an error in a change of 20%, against a bar of 13% and 44% for predicting no change", "least_change_taken_as_resolved": "22%"}, "refractive index": {"bar": "missed, with an error in a change of 11%, against a bar of 3.5% and 22% for predicting no change", "least_change_taken_as_resolved": "13%"}, "mean bond length": {"bar": "missed, with an error in a change of 2.7% among films, against a bar of 2% and 22% for predicting no change", "least_change_taken_as_resolved": "4%"}, "mean coordination number": {"bar": "missed, with an error in a change of 13% (15% among films), against a bar of 10% and 69% for predicting no change", "least_change_taken_as_resolved": "17%"}}, "failed": {"Tauc gap, between like materials": "an error in a change of 29%, against a bar of 9% and 24% for predicting no change"}}, "atoms_in_the_cell": {"Ge": 21, "In": 10, "Sb": 28, "Se": 39}, "density_g_per_cm3": 5.389, "youngs_modulus_gpa": 29.856, "mean_coordination": 2.98, "mean_bond_length_angstrom": 2.643, "formation_energy_ev_per_atom": -0.143, "static_dielectric_constant": 30.74, "refractive_index": 4.317, "tauc_gap_ev": 0.545, "bulk_modulus_gpa": 24.096, "shear_modulus_gpa": 11.541, "electronic_dielectric_constant": 15.271, "hse06_gap_between_levels_at_gamma_ev": 0.902, "failures": [], "structure_from_the_learned_potential": {"cubic_cell_side_angstrom": 14.073, "positions_angstrom": {"Ge": [[1.853, 2.132, 5.441], [6.932, 2.699, 11.591], [11.28, 5.44, 6.368], [7.838, 13.25, 6.842], [9.175, 3.401, 12.41], [2.992, 10.581, 12.824], [11.594, 2.228, 0.764], [12.63, 0.547, 11.675], [9.103, 10.395, 4.099], [4.322, 8.817, 11.551], [10.728, 12.253, 3.741], [1.206, 12.504, 5.612], [3.926, 0.86, 5.739], [9.487, 4.846, 8.049], [1.752, 9.15, 6.713], [13.389, 11.658, 8.468], [1.691, 13.335, 3.268], [4.198, 6.22, 13.866], [11.321, 9.438, 11.502], [10.85, 3.569, 10.591], [12.74, 4.11, 3.614]], "In": [[12.247, 8.318, 3.813], [7.59, 8.02, 10.09], [13.671, 7.749, 9.56], [1.064, 12.141, 0.934], [0.632, 7.57, 0.579], [7.603, 11.081, 12.295], [0.556, 5.08, 7.178], [5.832, 9.514, 6.897], [0.603, 3.708, 13.519], [3.201, 7.43, 9.528]], "Sb": [[5.899, 8.163, 3.759], [0.523, 11.43, 12.23], [10.859, 10.33, 0.932], [8.184, 8.887, 2.059], [6.886, 5.528, 7.61], [9.283, 5.265, 0.228], [11.632, 0.042, 5.456], [0.709, 1.757, 3.085], [3.269, 13.999, 8.198], [8.982, 1.223, 5.572], [1.248, 6.0, 2.901], [2.886, 2.255, 11.913], [6.404, 2.454, 8.972], [4.66, 10.586, 2.899], [9.303, 11.503, 8.185], [6.871, 11.283, 1.12], [6.419, 13.643, 9.017], [0.606, 0.512, 7.263], [4.397, 13.893, 11.741], [5.074, 3.868, 3.738], [6.871, 11.739, 4.821], [8.202, 3.153, 1.927], [5.407, 2.149, 1.404], [7.701, 0.073, 3.189], [4.089, 6.321, 2.454], [5.015, 3.761, 13.137], [3.513, 2.708, 9.106], [8.791, 13.099, 10.566]], "Se": [[8.179, 7.889, 7.561], [1.222, 5.573, 9.662], [2.592, 4.361, 5.859], [10.906, 5.877, 4.04], [0.777, 8.372, 3.922], [12.977, 7.124, 6.91], [12.883, 7.733, 12.077], [0.886, 13.736, 11.099], [1.491, 9.567, 9.315], [6.299, 5.754, 10.145], [9.823, 13.384, 1.873], [11.975, 7.97, 1.129], [10.623, 5.873, 9.903], [3.145, 11.201, 6.261], [13.554, 10.892, 6.077], [2.169, 6.487, 12.687], [3.998, 12.536, 13.943], [6.685, 0.586, 12.78], [13.115, 2.861, 10.773], [2.389, 9.63, 0.927], [4.041, 13.736, 3.634], [9.113, 8.674, 12.141], [11.155, 2.228, 3.108], [9.941, 2.546, 8.608], [11.691, 9.638, 9.158], [4.036, 7.436, 7.077], [12.685, 3.466, 6.186], [5.926, 10.129, 10.247], [12.655, 11.243, 2.613], [9.743, 1.393, 13.587], [7.478, 4.849, 3.793], [11.365, 11.507, 12.677], [11.346, 13.154, 7.955], [5.819, 7.826, 13.166], [13.425, 0.935, 0.027], [10.487, 9.169, 5.577], [2.464, 3.01, 1.683], [11.867, 4.578, 0.325], [5.953, 2.014, 5.747]]}}, "structure_relaxed_by_dft": {"cubic_cell_side_angstrom": 14.133, "positions_angstrom": {"Ge": [[1.89, 2.033, 5.649], [6.783, 2.782, 11.677], [11.14, 5.324, 6.284], [7.797, 13.201, 6.861], [9.052, 3.455, 12.532], [2.773, 10.58, 12.929], [11.54, 2.269, 0.798], [12.61, 0.673, 11.758], [9.302, 10.515, 3.976], [4.174, 8.908, 11.617], [10.955, 12.327, 3.782], [1.17, 12.469, 5.677], [3.953, 0.725, 5.912], [9.396, 4.749, 8.045], [1.597, 9.118, 6.67], [13.432, 11.528, 8.675], [1.682, 13.409, 3.386], [4.215, 6.273, 13.906], [11.204, 9.661, 11.259], [10.724, 3.608, 10.693], [12.751, 4.153, 3.572]], "In": [[12.493, 8.225, 4.152], [7.262, 8.223, 9.889], [14.005, 8.098, 10.011], [1.035, 12.257, 1.036], [0.788, 7.432, 0.876], [7.67, 11.22, 12.099], [0.434, 5.151, 7.172], [6.054, 8.836, 5.808], [0.507, 3.827, 13.799], [3.375, 7.568, 9.385]], "Sb": [[6.414, 8.016, 2.948], [0.302, 11.576, 12.405], [11.835, 10.265, 0.713], [9.11, 9.52, 1.517], [6.776, 5.374, 7.578], [9.21, 5.478, 0.163], [11.734, 0.023, 5.535], [0.722, 1.827, 3.288], [3.231, 13.826, 8.377], [9.029, 1.08, 5.608], [1.455, 5.963, 3.23], [2.842, 2.278, 12.23], [6.164, 2.529, 9.048], [5.291, 10.584, 2.427], [9.403, 11.52, 8.212], [7.423, 11.72, 0.832], [6.384, 13.799, 9.072], [0.611, 0.395, 7.402], [4.2, 13.942, 11.807], [4.99, 3.696, 3.802], [6.902, 11.443, 4.827], [8.541, 3.704, 2.415], [6.227, 2.148, 1.64], [7.898, 14.049, 3.14], [4.216, 6.266, 2.474], [5.028, 3.712, 13.452], [3.256, 2.506, 9.335], [8.865, 13.24, 10.486]], "Se": [[8.04, 7.804, 7.41], [1.237, 5.856, 9.619], [2.621, 4.239, 6.195], [10.815, 5.81, 3.972], [0.985, 8.498, 4.053], [12.778, 7.028, 6.814], [12.689, 8.054, 12.254], [0.784, 13.844, 11.2], [1.706, 9.853, 9.504], [5.95, 5.948, 10.045], [10.172, 13.517, 1.894], [12.296, 7.784, 1.482], [10.443, 5.867, 9.9], [3.062, 11.046, 6.101], [13.584, 10.872, 6.235], [2.084, 6.493, 12.834], [3.967, 12.471, 13.974], [6.602, 0.545, 12.653], [13.023, 3.086, 10.953], [2.237, 9.701, 1.011], [4.052, 13.689, 3.795], [8.989, 8.793, 11.819], [11.354, 2.095, 3.168], [9.833, 2.48, 8.728], [11.865, 9.422, 8.957], [3.965, 7.547, 6.799], [12.678, 3.441, 6.194], [5.706, 10.356, 10.28], [12.925, 11.232, 2.898], [9.585, 1.493, 13.813], [7.299, 4.987, 4.332], [11.123, 11.863, 12.013], [11.422, 13.156, 8.01], [5.777, 7.978, 13.206], [13.393, 1.002, 0.065], [10.416, 9.105, 5.482], [2.469, 3.12, 1.929], [11.778, 4.647, 0.465], [5.969, 1.925, 5.875]]}}, "run_times": ["melt and quench on a learned NEP in LAMMPS, and an anneal on PET-MAD-S 1.6, 6 runs (98 to 102 atoms): 1,141 to 1,363 s each on 4 vCPUs (AMD EPYC).", "r²SCAN+rVV10 relaxation in VASP, 6 runs (98 to 102 atoms): 619 to 1,819 s each on 16 vCPUs (AMD EPYC).", "r²SCAN response to a field in VASP, 2 runs (98 to 102 atoms): 1,917 to 2,310 s each on 16 vCPUs (AMD EPYC, Intel Xeon).", "r²SCAN+rVV10 force constants in VASP, 2 runs (98 to 102 atoms): 474 to 492 s each on 16 vCPUs (AMD EPYC, Intel Xeon).", "r²SCAN+rVV10 elastic constants in VASP, 6 runs (98 to 102 atoms): 687 to 2,176 s each on 16 vCPUs (AMD EPYC, Intel Xeon).", "HSE06 levels in VASP, 4 runs (98 to 102 atoms): 175 to 213 s each on 16 vCPUs (AMD EPYC, Intel Xeon).", "r²SCAN optical spectrum in VASP, 4 runs (98 to 102 atoms): 397 to 665 s each on 16 vCPUs (AMD EPYC).", "r²SCAN response to a field in VASP, with no result, 2 runs: 85 to 129 s each on 16 vCPUs (AMD EPYC)."]}